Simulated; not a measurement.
{"formula": "CaCo2As2", "space_group": "I4/mmm", "property": "optical response and colour of a metal", "method": {"name": "r²SCAN", "program": "dft", "known_error": "In our tests on 21 metals, its reflectance near 633 nm missed the measured one by 4 percentage points in the median, but by 19 to 28 in copper, TiN and AuAl₂, and in an earlier test by 38 in VN."}, "notes": ["The spectrum is that of independent particles, without local fields or spin–orbit coupling. The free electrons' damping isn't calculated, but taken as 0.1 eV. The transitions between bands are smeared by 0.1 eV, and their lifetimes, which would smooth peaks and dips, are left out.", "A reflectance is a flat surface's at normal incidence, and the colour is that of its mirror reflection in daylight. They and ε are means over polarisations. The film is free-standing and has that mean ε, and the sunlight is AM1.5G. The sphere is far smaller than the wavelength, and a value for a range is a mean over photon energy.", "These are the figures of the magnetic order that is given, and can change much with that order. The plasma energy and colour can be far off if the moments are false.", "The lowest plasmon is taken as the first energy at which ε₁ rises through zero with an ε₂ under 2, or under 5 if that zero is sharp. The strongest peak of energy loss can lie far higher. Over 8 eV ε₁ often grazes zero, so the plasmon can be many eV wide, and another zero could have counted. Its energy hasn't been tested against measurement.", "The remaining notes are on the crystal's structure and ground state.", "r²SCAN puts the magnetic metals Cr, Fe and Co too low in energy beside many of their compounds, so one that has been made can seem unstable, most of all where that element is among its competing phases.", "r²SCAN can give a metal moments that are too large, or that the real one lacks, and can choose the wrong order."], "structure": {"cell": {"a": 4.009, "c": 10.078}, "sites": [["Ca", "2a", 0, 0, 0], ["Co", "4d", 0, 0.5, 0.25], ["As", "4e", 0, 0, 0.3637]], "relaxed_in": "r²SCAN", "starting_structure": "a calculated one from the Materials Project"}, "values": {"unscreened_plasma_energy_of_free_electrons_eV": 4.18, "least_unscreened_plasma_energy_over_polarisations_eV": 3.91, "polarisation_of_plasmon_and_onset": "along c", "lowest_plasmon_eV": 17.78, "interband_onset_eV": null, "reflectance_percent": {"450 nm": 36, "550 nm": 48, "633 nm": 50, "650 nm": 50}, "permittivity_at_633_nm": {"ε1": -0.14, "ε2": 16}, "interband_ε2": {"0.5 eV": 26, "0.75 eV": 19, "1 eV": 18, "1.25 eV": 19, "1.5 eV": 16, "2 eV": 15, "3 eV": 8.0, "5 eV": 8.3}, "plasmonic_quality_−ε1/ε2_at_633_nm": 0.01, "colour_CIELAB": {"L*": 74, "a*": 0, "b*": 11, "C*": 11}, "sunlight_absorbed_by_an_opaque_piece_percent": 49, "daylight_through_a_10_nm_film_percent": 34, "width_of_hyperbolic_range_eV": 0.0, "absorption_of_a_small_sphere_in_water_um2_per_um3": {"400 to 700 nm": 21, "700 to 1350 nm": 7.4}, "mean_interband_ε2_from_800_to_2500_nm": 19}, "measured": ["Measured: plasma energy 3.22 eV (single crystal, in the basal plane, 300 K, ab-plane reflectance)."], "ground_state": {"method": "r²SCAN", "program": "dft", "energy_above_hull_meV_per_atom": 1, "magnetic_order": "ferromagnetic"}, "notes_on_the_results": {"notes": ["The free electrons' plasma energy is 4.18 eV (3.9 across c and 4.7 along c). The plasmon is given for light polarised along c, where the crystal conducts best. That polarisation's ε₁ first rises through zero at 2.36 eV, but with an ε₂ of 5.8 that is too damped to count as a plasmon. The lowest zero that is sharp, or has little loss, is the plasmon at 17.78 eV.", "Up to 8 eV, the mean ε₂ of the transitions between bands has local peaks of 10 at 4.5 eV and 7.4 at 7.4 eV. For light polarised along c, the ε₂ of the transitions between bands is already over 1 at 0.3 eV, the lowest energy that is looked at, so no onset is given. A clear window, in which it stays under 1 just above the plasmon, is looked for only where the plasmon lies under 5 eV.", "At 633 nm, by axis, ε is 0.48 + 19i across c and −1.4 + 9.2i along c. Depending on the polarisation, it reflects 52% across c and 44% along c, a contrast of 8 points.", "The absorption of a small sphere of it in water has no strong, clear peak between 0.5 and 5 eV, but rises to 51 μm² per μm³ by 5 eV. The sphere's plasmon needs ε₁ near −3.5 and a small ε₂.", "From 5.64 eV to 7.49 eV, ε₁ is negative for one polarisation and positive for another, and that is the widest of several such stretches. But to count as hyperbolic it has to be larger in size than ε₂ in both, and no such range is 0.05 eV wide. Within that stretch it comes nearest at 7.10 eV, where ε is 2.3 + 6.5i across c and −2.1 + 5.9i along c."]}, "run_times": {"this_property": ["r²SCAN single point with independent-particle optics (5 atoms, 1,152 k-points, 40 empty bands, spin-polarised): 35 min on 4 vCPUs (Intel Xeon)."]}}